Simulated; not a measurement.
{"material": "amorphous SiO₂/largely crystalline HfO₂ with an oxide layer of 50% Ba and 50% Sc", "family": "dipole layers between amorphous silica and largely crystalline hafnia", "design": {"dopant": "Sc", "codopant": "Ba", "share": 50}, "added_cations_1e14_per_cm2": {"Ba": 3.63, "Sc": 3.63}, "method": "Learned potentials made this structure. NEP89 quenched the two films, and PET-MAD relaxed them, and then, with every mass set to 25 u, melted the middle of the stack at 5000 K, held it at 3200 K for 4.5 ps, cooled it to 1400 K in 9 ps and then to 100 K, and relaxed it. r²SCAN at 500 eV (PAW, Γ point, dipole correction) then relaxed it for up to 12 steps, towards 0.12 eV/Å. Atoms tagged 0 stayed where the potentials put them, and those tagged 2 moved as one body. The undoped stacks' and crystalline oxides' values were calculated beforehand in the DFT code, with the same PAW files. A threshold shift is the vacuum step of a blank, which is the same stack with a layer of HfO₂, less this stack's.", "check_against_measurements": "This method missed its check: for six elements, differences between mean shifts were 0.32 V off, where 0.25 was allowed and predicting no change gives 0.44. That supports a large change's direction, and not its size. The other quantities are unchecked. No measured shift was compared for Ba. Measured with Sc alone, in other stacks: −0.05 V for a whole film of its oxide, with fixed charge taken out (Adachi et al., ECS Transactions 11(4), 157, 2007).", "limits": "There is no silicon channel, gate metal or fixed charge, and the layer was put at the interface by hand. The potentials have no explicit long-range electrostatics. PET-MAD's energies favour large dipoles more than r²SCAN's do, so it probably exaggerates differences between layers. The slab's free faces can set its gap. The melt's height is fixed by an assumed volume for each oxide, which the added thickness mostly repeats.", "note": "This is one small glass. Its step scatters from glass to glass by 0.6 to 1.2 V, depending on the layer, so only the mean of many is a prediction. A state's shares are as the DFT code divides it among the atoms, and another division would give other shares.", "zero_of_the_shifts": "The blank only adds HfO₂ to HfO₂, which should shift nothing, yet its vacuum step lies 0.26 ± 0.05 V from that of the stack with no layer, for an unknown cause. So the zero of these shifts is unsure by about that much, and those from the blank were mostly more negative than the measured ones.", "threshold_shift_of_all_cells_V": {"mean": -0.88, "standard_error": 0.081, "cells": 128, "mean_from_the_stack_with_no_layer": -0.615}, "r2SCAN": {"vacuum_step_hafnia_less_silica_eV": -0.467, "slab_gap_eV": 3.998, "highest_filled_state_shares": {"O": 0.95, "Si": 0.0, "Hf": 0.03, "Ba": 0.0, "Sc": 0.01}, "lowest_empty_state_shares": {"O": 0.48, "Si": 0.05, "Hf": 0.04, "Ba": 0.21, "Sc": 0.22}, "threshold_shift_V": -0.636, "largest_force_left_eV_per_angstrom": 0.117, "dopants": {"Ba": {"effective_coordination_number": 4.8, "oxygen_bond_angstrom": 2.638, "share_of_its_oxygens_on_Si": 0.55, "share_of_its_oxygens_on_Hf": 0.55}, "Sc": {"effective_coordination_number": 4.86, "oxygen_bond_angstrom": 2.075, "share_of_its_oxygens_on_Si": 0.61, "share_of_its_oxygens_on_Hf": 0.5}}, "Si_O_Si_bridges": 41, "oxygens_on_one_Si": 14, "O_O_bonds": 0}, "structure_from_the_learned_potentials": {"cell_angstrom": [10.5, 10.5, 29.0], "elements": "O Si O Si O O Si Si O Si O Si O O O O Si O O O O Si Si O O O Si O O O O O Si O O O O Si O O O O Si O O Si Si Si O O O Si O O Si O O O O O O Si Si O O O O O Si Si Si Si O O O O O Hf O Hf O Hf O O O O Hf O O O Hf O O O Hf Hf O O O O O Hf O O O Hf O O O O O Hf Hf Hf Hf Hf Hf O O Hf O O O O Hf Hf O Hf O O Hf O Hf O O O O Hf Hf Hf O O O O O O Ba O O Ba Sc Sc Sc O O O O O O Ba Ba Sc", "tags": "110001111000001110101000011001101010100010010100000011001001111111111100121211121111221212211211111221221222122112122122212212122222111122121211111111111111111111", "positions_angstrom": [[0.156, 1.229, 12.118], [6.797, 2.421, 11.254], [5.775, 4.204, 5.53], [0.482, 7.724, 6.173], [7.397, 4.171, 7.54], [2.901, 3.734, 9.947], [5.572, 10.328, 10.728], [3.031, 4.482, 15.447], [6.499, 3.632, 12.24], [7.151, 4.893, 6.093], [1.87, 5.605, 8.409], [2.647, 4.184, 8.419], [4.549, 8.046, 6.431], [10.038, 4.964, 7.405], [6.866, 2.637, 9.637], [7.617, 5.255, 10.093], [6.567, 6.423, 9.725], [0.224, 9.252, 5.629], [7.553, 7.723, 9.756], [6.677, 8.81, 7.544], [5.626, 1.252, 11.5], [1.114, 0.074, 6.082], [10.056, 5.0, 5.774], [2.691, 8.866, 8.334], [0.391, 0.531, 7.45], [1.322, 4.192, 12.051], [2.669, 3.53, 11.542], [0.072, 7.45, 7.749], [1.223, 1.496, 5.3], [10.168, 5.909, 9.881], [2.623, 1.86, 11.709], [8.544, 4.627, 5.269], [2.955, 9.273, 9.87], [0.797, 4.043, 5.293], [8.924, 2.581, 19.863], [3.434, 2.932, 5.585], [6.868, 10.226, 9.794], [5.918, 7.465, 7.062], [4.088, 4.281, 7.684], [10.306, 6.548, 5.291], [6.875, 8.0, 16.519], [8.363, 1.619, 7.635], [0.286, 5.98, 8.429], [9.486, 3.56, 10.879], [2.669, 10.062, 6.135], [8.616, 4.592, 15.148], [9.507, 0.617, 8.257], [7.537, 9.067, 8.89], [5.611, 6.534, 8.355], [2.092, 7.518, 6.121], [8.942, 9.605, 8.362], [4.738, 3.371, 6.487], [8.122, 1.582, 11.73], [9.859, 1.233, 9.706], [7.131, 2.637, 8.024], [1.788, 3.089, 7.547], [7.185, 5.329, 14.719], [5.706, 2.26, 7.258], [6.842, 6.506, 6.125], [3.698, 10.16, 18.209], [4.236, 10.272, 9.842], [9.566, 1.955, 11.112], [4.678, 7.679, 11.764], [5.561, 6.489, 11.016], [3.9, 3.972, 12.487], [3.373, 8.013, 10.835], [5.529, 9.109, 11.825], [1.73, 10.08, 10.585], [1.636, 0.565, 11.89], [9.092, 5.155, 10.832], [1.808, 2.898, 5.909], [3.081, 8.616, 6.769], [7.179, 5.553, 17.946], [1.904, 8.995, 23.727], [2.454, 7.935, 16.675], [5.404, 8.993, 23.723], [0.851, 7.866, 14.658], [0.027, 6.844, 19.466], [0.052, 8.071, 17.624], [3.655, 2.595, 23.289], [4.626, 7.009, 17.589], [3.498, 1.242, 19.594], [0.252, 5.512, 18.026], [1.779, 10.381, 16.126], [3.657, 4.065, 21.898], [7.156, 4.064, 21.907], [2.5, 9.056, 14.975], [1.913, 6.552, 23.671], [4.516, 7.025, 13.203], [0.154, 4.068, 21.91], [7.154, 2.591, 23.293], [6.926, 10.385, 17.996], [8.69, 7.89, 19.262], [8.904, 6.551, 23.678], [1.003, 6.554, 16.288], [0.095, 1.518, 19.616], [0.026, 0.162, 18.062], [6.839, 2.866, 18.607], [2.101, 5.365, 19.995], [1.908, 3.744, 23.719], [7.158, 1.339, 21.707], [5.318, 9.029, 17.391], [3.662, 6.593, 21.713], [0.147, 1.342, 21.712], [1.881, 5.365, 14.667], [5.407, 5.182, 22.195], [0.152, 9.313, 21.913], [7.157, 6.591, 21.716], [4.63, 4.881, 15.198], [3.653, 9.313, 21.906], [8.902, 3.742, 23.727], [1.905, 3.943, 18.581], [3.878, 6.88, 19.565], [3.656, 7.844, 23.3], [1.734, 9.425, 18.038], [0.154, 7.847, 23.306], [8.904, 5.183, 22.203], [1.816, 0.035, 19.958], [5.406, 1.299, 23.659], [7.154, 7.843, 23.303], [3.653, 1.338, 21.707], [8.892, 0.042, 19.982], [7.156, 9.311, 21.909], [5.406, 6.549, 23.672], [8.862, 9.478, 17.837], [0.153, 2.595, 23.297], [0.248, 2.904, 18.032], [5.405, 10.427, 22.19], [0.156, 6.594, 21.721], [8.902, 8.994, 23.731], [1.903, 10.43, 22.196], [5.402, 3.741, 23.72], [7.069, 6.679, 19.615], [2.582, 5.054, 16.942], [3.631, 2.754, 18.287], [8.907, 5.453, 20.046], [1.902, 1.303, 23.664], [8.903, 10.431, 22.197], [7.24, 1.255, 19.636], [1.907, 5.184, 22.197], [5.546, 8.126, 19.552], [8.9, 1.3, 23.67], [5.369, 0.618, 20.126], [5.323, 5.533, 20.084], [9.682, 5.863, 15.376], [4.492, 9.556, 15.579], [5.629, 2.534, 16.685], [2.903, 2.896, 15.291], [8.373, 3.589, 16.399], [10.427, 1.617, 15.616], [5.398, 5.083, 13.17], [0.255, 5.101, 13.375], [8.639, 3.994, 18.438], [1.979, 7.832, 19.393], [8.945, 9.952, 15.954], [2.201, 10.299, 13.211], [1.839, 2.541, 20.045], [9.492, 3.719, 14.074], [9.244, 5.894, 12.254], [8.628, 8.105, 14.359], [4.215, 1.417, 13.744], [6.079, 6.179, 16.432]]}, "structure_after_r2SCAN": {"cell_angstrom": [10.5, 10.5, 29.0], "elements": "O Si O Si O O Si Si O Si O Si O O O O Si O O O O Si Si O O O Si O O O O O Si O O O O Si O O O O Si O O Si Si Si O O O Si O O Si O O O O O O Si Si O O O O O Si Si Si Si O O O O O Hf O Hf O Hf O O O O Hf O O O Hf O O O Hf Hf O O O O O Hf O O O Hf O O O O O Hf Hf Hf Hf Hf Hf O O Hf O O O O Hf Hf O Hf O O Hf O Hf O O O O Hf Hf Hf O O O O O O Ba O O Ba Sc Sc Sc O O O O O O Ba Ba Sc", "tags": "110001111000001110101000011001101010100010010100000011001001111111111100121211121111221212211211111221221222122112122122212212122222111122121211111111111111111111", "positions_angstrom": [[0.067, 1.217, 12.092], [6.723, 2.412, 11.236], [5.775, 4.204, 5.53], [0.482, 7.724, 6.173], [7.397, 4.171, 7.54], [2.887, 3.708, 9.927], [5.524, 10.321, 10.722], [2.78, 4.439, 15.304], [6.419, 3.653, 12.161], [7.151, 4.893, 6.093], [1.87, 5.605, 8.409], [2.647, 4.184, 8.419], [4.549, 8.046, 6.431], [10.038, 4.964, 7.405], [6.828, 2.605, 9.617], [7.548, 5.233, 10.005], [6.536, 6.437, 9.722], [0.224, 9.252, 5.629], [7.543, 7.725, 9.765], [6.677, 8.81, 7.544], [5.571, 1.234, 11.504], [1.114, 0.074, 6.082], [10.056, 5.0, 5.774], [2.691, 8.866, 8.334], [0.391, 0.531, 7.45], [1.192, 4.101, 11.944], [2.571, 3.46, 11.501], [0.072, 7.45, 7.749], [1.223, 1.496, 5.3], [10.125, 5.899, 9.855], [2.532, 1.793, 11.633], [8.544, 4.627, 5.269], [2.897, 9.283, 9.863], [0.797, 4.043, 5.293], [8.536, 2.477, 19.618], [3.434, 2.932, 5.585], [6.828, 10.206, 9.792], [5.918, 7.465, 7.062], [4.088, 4.281, 7.684], [10.306, 6.548, 5.291], [6.688, 8.015, 16.528], [8.363, 1.619, 7.635], [0.286, 5.98, 8.429], [9.384, 3.549, 10.787], [2.669, 10.062, 6.135], [8.329, 4.506, 14.905], [9.507, 0.617, 8.257], [7.537, 9.067, 8.89], [5.611, 6.534, 8.355], [2.092, 7.518, 6.121], [8.942, 9.605, 8.362], [4.738, 3.371, 6.487], [8.053, 1.572, 11.708], [9.838, 1.228, 9.703], [7.131, 2.637, 8.024], [1.788, 3.089, 7.547], [6.94, 5.335, 14.478], [5.706, 2.26, 7.258], [6.842, 6.506, 6.125], [3.254, 10.026, 17.97], [4.18, 10.278, 9.852], [9.491, 1.962, 11.093], [4.598, 7.674, 11.741], [5.516, 6.514, 10.99], [3.78, 3.886, 12.459], [3.296, 8.015, 10.819], [5.461, 9.091, 11.806], [1.618, 10.064, 10.482], [1.521, 0.528, 11.8], [9.003, 5.137, 10.748], [1.808, 2.898, 5.909], [3.081, 8.616, 6.769], [6.785, 5.448, 17.684], [1.453, 8.871, 23.45], [2.098, 7.812, 16.493], [4.953, 8.869, 23.446], [0.573, 7.704, 14.4], [-0.414, 6.724, 19.225], [-0.38, 7.925, 17.324], [3.204, 2.472, 23.012], [4.324, 6.974, 17.316], [3.067, 1.116, 19.334], [-0.148, 5.373, 17.8], [1.402, 10.237, 15.881], [3.206, 3.941, 21.621], [6.706, 3.94, 21.63], [2.192, 8.903, 14.793], [1.462, 6.428, 23.395], [4.397, 6.996, 13.156], [-0.297, 3.944, 21.634], [6.703, 2.467, 23.017], [6.511, 10.391, 17.696], [8.279, 7.784, 19.022], [8.453, 6.427, 23.402], [0.664, 6.444, 16.122], [-0.349, 1.362, 19.334], [-0.455, 0.007, 17.774], [6.466, 2.836, 18.438], [1.65, 5.238, 19.752], [1.457, 3.62, 23.442], [6.707, 1.215, 21.431], [4.928, 9.005, 17.25], [3.212, 6.469, 21.436], [-0.304, 1.218, 21.436], [1.664, 5.314, 14.497], [4.956, 5.058, 21.918], [-0.299, 9.19, 21.636], [6.706, 6.468, 21.44], [4.369, 4.885, 15.089], [3.202, 9.189, 21.63], [8.451, 3.618, 23.45], [1.472, 3.8, 18.362], [3.454, 6.764, 19.299], [3.205, 7.72, 23.023], [1.264, 9.314, 17.795], [-0.297, 7.723, 23.03], [8.453, 5.059, 21.926], [1.361, -0.094, 19.672], [4.955, 1.175, 23.382], [6.704, 7.72, 23.026], [3.202, 1.214, 21.43], [8.445, -0.063, 19.728], [6.706, 9.187, 21.632], [4.955, 6.425, 23.396], [8.346, 9.299, 17.457], [-0.298, 2.471, 23.02], [-0.163, 2.756, 17.756], [4.954, 10.303, 21.913], [-0.294, 6.47, 21.444], [8.451, 8.87, 23.454], [1.452, 10.306, 21.919], [4.951, 3.617, 23.443], [6.648, 6.592, 19.349], [2.258, 4.963, 16.793], [3.211, 2.633, 18.064], [8.455, 5.341, 19.78], [1.452, 1.179, 23.387], [8.452, 10.307, 21.92], [6.827, 1.166, 19.386], [1.456, 5.06, 21.92], [5.088, 8.045, 19.359], [8.45, 1.176, 23.393], [4.939, 0.502, 19.831], [4.883, 5.428, 19.783], [9.409, 5.744, 15.157], [4.171, 9.427, 15.388], [5.278, 2.672, 16.532], [2.692, 2.855, 15.113], [8.0, 3.504, 16.125], [10.058, 1.489, 15.405], [5.243, 5.038, 13.109], [0.074, 5.02, 13.258], [8.27, 3.895, 18.207], [1.517, 7.702, 19.132], [8.574, 9.855, 15.6], [2.065, 10.192, 13.07], [1.393, 2.403, 19.8], [9.22, 3.64, 13.838], [9.098, 5.894, 12.153], [8.453, 7.989, 13.996], [4.044, 1.252, 13.742], [5.81, 6.227, 16.2]]}, "run_times": ["melt and quench of 2 cells with the learned potential PET-MAD, 64 runs (162 atoms): 1,989 to 7,762 s each on 4 vCPUs (AMD EPYC, Intel Xeon).", "r²SCAN relaxation, 128 runs (162 atoms): 109 to 644 s each on 16 vCPUs (AMD EPYC, Intel Xeon).", "HSE06 single point, 4 runs (162 atoms): 524 to 730 s each on 16 vCPUs (AMD EPYC)."]}